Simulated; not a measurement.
{"material": "RuAl on AlGaN₂(0001)", "family": "contacts to nitride semiconductors", "design": {"semiconductor": "AlGaN2", "face": "(0001)", "contact": "RuAl"}, "name": "RuAl on AlGaN₂(0001)", "semiconductor": "AlGaN2", "semiconductor_face": "(0001)", "contact": "RuAl", "contact_structure": "CsCl type", "contact_space_group": "Pm-3m", "spin": "none, so any magnetic order is left out", "terminating_element": null, "segregated_element": null, "method": "Periodic cells of alternating semiconductor and contact, each with two interfaces and its own orientation of the contact, which takes the strain. The learned potential PET-MAD chose each cell's endings and arrangement. Our DFT code then relaxed all but the semiconductor's middle in r²SCAN (PAW, 480 eV). A barrier joins r²SCAN's Fermi level to the bulk's HSE06 band edges through the electrostatic potential in that middle, with spin–orbit coupling in the valence edge. It is the named face's, and the interface energy is the mean of that face's and the opposite one's. The interface energy is against the bulk semiconductor and the strained contact, whose strain energy is the learned potential's, at the chemical potentials given, which are in the middle of any range that is left free, and against the pure element for any added atoms. That with no reservoir has each cell at the potentials that favour it least, of those that the two crystals allow with the difference between the two mixed elements held as given. A relaxation has settled once its forces are under 0.12 eV/Å and the next step promises under 0.03 eV, or once they are under 0.35 eV/Å and two steps have gained under 0.03 eV.", "check_against_measurements": {"summary": "This method failed its comparison with measurements on such contacts. Against published electron barriers of 13 contacts on GaN and AlN, it was 1.16 eV off (root mean square), though studies of n-type and p-type layers differ by more than that among themselves. Within one study, the difference between two contacts was 1.00 eV off, which is worse than the 0.42 eV of predicting none. AlGaN₂, BN, most compounds and interface energies are unchecked. That comparison came before the search was made to favour stoichiometric faces, and a rerun of most of its cases was still worse than predicting none. The calculated gaps of GaN and AlN are 3.15 and 5.61 eV, against a measured 3.43 (Liu et al., MRS Proceedings) and 6.02 (Physical Review B 82, 075208, 2010). So these values are this method's, and aren't known to be a real contact's.", "properties": {}}, "notes": ["across this face the ordered alloy is a stack of pure planes, and each face is tried with only three of its four endings, so which parent compound's layer the contact meets, and a surplus of up to a plane, needn't be a preference", "on this polar face the barrier is rough, as the potential's slope in the semiconductor's middle is followed in a straight line to the face", "every interface is clean and at 0 K; the search lets the outer 3 to 4 Å of each crystal mix, which for a reactive metal can take up most or all of the contact, as that may be only 11 Å thick", "the search is short and can miss the lowest arrangement, and the barriers have no image lowering or band bending", "the k-mesh is shifted to leave out the zone's centre, so states at a band's very edge aren't sampled; a negative barrier means that the Fermi level lies in the band, and its size is rough", "VASP supplied the band edges' small steps from the k-mesh to the true extrema, and the spin–orbit shift", "the two mixed elements' chemical potentials differ as the energies of formation of AlN and GaN do, or as nearly as the contact allows", "in choosing the cells, any more or less N than a stoichiometric face has was priced at whichever end of the semiconductor's range of chemical potentials favours it least", "AlGaN₂ is an ordered crystal, which stands for the alloy with equal parts", "the search could add or remove outer atoms, so the element that meets the contact needn't be the one that usually ends this face"], "electron_barrier_eV": 2.25, "hole_barrier_eV": 1.93, "hse06_band_gap_eV": 4.18, "interface_energy_J_per_m2": 2.85, "interface_energy_with_no_reservoir_J_per_m2": 2.85, "values_are": "means over the cells", "cells_without_a_result": 0, "barrier_standard_error_eV": 0.32, "barrier_standard_error_is": "from these cells' scatter", "chemical_potentials_against_the_elements_eV": {"Al": -1.43, "Ga": 0.0, "N": -1.56, "Ru": 0.0}, "cells": [{"contact_face": "(111)", "contact_strains_percent": [-1.3, -1.3], "area_angstrom2": 60.0, "formula": "Al60Ga35N63Ru27", "electron_barrier_eV": 2.57, "hole_barrier_eV": 1.61, "interface_energy_J_per_m2": 2.81, "rough_electron_barrier_at_the_opposite_face_eV": 1.42, "k_mesh": [4, 4, 1], "largest_force_eV_per_angstrom": 0.049, "relaxation_settled": true, "thickest_mixed_layer_angstrom": 0.0, "contact_atoms": 59, "contact_atoms_over_3.6_angstrom_from_the_semiconductors": 43, "structure_from_the_learned_potential": {"lattice_angstrom": [[-1.573, 8.172, 0.0], [-6.291, -5.448, 0.0], [2.361, 1.364, 36.724]], "species": ["Ru", "Ru", "Ru", "Ru", "Al", "Al", "Al", "Al", "Ru", "Ru", "Ru", "Al", "Al", "Al", "Al", "N", "N", "N", "N", "N", "N", "N", "Ga", "Ga", "Ga", "Ga", "Ga", "Ga", "Ga", "N", "N", "N", "N", "N", "N", "N", "Al", "Al", "Al", "Al", "Al", "Al", "Al", "N", "N", "N", "N", "N", "N", "N", "Ga", "Ga", "Ga", "Ga", "Ga", "Ga", "Ga", "N", "N", "N", "N", "N", "N", "N", "Al", "Al", "Al", "Al", "Al", "Al", "Al", "N", "N", "N", "N", "N", "N", "N", "Ga", "Ga", "Ga", "Ga", "Ga", "Ga", "Ga", "N", "N", "N", "N", "N", "N", "N", "Al", "Al", "Al", "Al", "Al", "Al", "Al", "N", "N", "N", "N", "N", "N", "N", "Ga", "Ga", "Ga", "Ga", "Ga", "Ga", "Ga", "N", "N", "N", "N", "N", "N", "N", "Al", "Al", "Al", "Al", "Al", "Al", "Al", "N", "N", "N", "N", "N", "N", "N", "Ga", "Ga", "Ga", "Ga", "Ga", "Ga", "Ga", "Al", "Al", "Al", "Al", "Ru", "Ru", "Ru", "Ru", "Al", "Al", "Al", "Al", "Ru", "Ru", "Ru", "Ru", "Al", "Al", "Al", "Al", "Ru", "Ru", "Ru", "Ru", "Al", "Al", "Al", "Al", "Ru", "Ru", "Ru", "Ru", "Al", "Al", "Al", "Al", "Ru", "Ru", "Ru", "Ru", "Al", "Al", "Al", "Al"], "cartesian_positions_angstrom": [[-0.806, 2.311, -14.63], [-4.749, 3.6, -14.63], [-3.894, -0.46, -14.63], [-1.578, 6.353, -14.547], [-1.559, -0.015, -13.871], [-5.533, 1.353, -13.871], [-2.363, 4.108, -13.871], [-4.723, -2.724, -13.834], [-3.922, 5.756, -12.776], [-6.176, -0.823, -12.781], [-7.213, 3.237, -12.778], [-0.95, 2.413, -12.239], [-4.768, 3.422, -12.238], [-3.735, -0.388, -12.238], [-1.577, 6.355, -11.93], [-3.074, 5.541, -10.658], [-6.406, 0.013, -10.66], [-7.82, 2.614, -10.659], [-3.258, 0.011, -10.49], [-1.53, 2.621, -10.49], [-4.654, 2.812, -10.49], [-4.717, -2.726, -10.485], [-1.628, -0.848, -9.872], [-6.214, 1.83, -9.873], [-1.597, 4.463, -9.872], [-3.148, 1.815, -9.854], [-4.682, 4.664, -9.822], [-6.2, -3.727, -9.825], [-4.846, -0.942, -9.821], [-1.577, -0.898, -7.927], [-6.279, 1.813, -7.927], [-1.58, 4.53, -7.927], [-3.146, 1.815, -7.906], [-4.695, 4.562, -7.885], [-6.282, -3.664, -7.886], [-4.749, -0.9, -7.884], [-4.718, -2.725, -7.308], [-4.707, 2.733, -7.317], [-1.57, 2.709, -7.318], [-3.16, 0.004, -7.317], [-3.135, 5.457, -7.304], [-1.569, 8.158, -7.305], [-6.305, 0.003, -7.304], [-4.719, -2.724, -5.43], [-6.299, 0.003, -5.431], [-3.148, -0.002, -5.437], [-4.72, 2.726, -5.437], [-0.0, -0.007, -5.431], [-1.572, 2.724, -5.438], [-3.141, 5.453, -5.431], [-6.291, -3.634, -4.754], [-1.574, 4.538, -4.748], [-4.721, -0.907, -4.753], [-6.29, 1.818, -4.748], [-1.575, -0.906, -4.748], [-3.146, 1.817, -4.755], [-4.717, 4.543, -4.753], [-6.291, -3.632, -2.798], [-1.573, 4.54, -2.798], [-4.718, -0.908, -2.798], [-6.291, 1.816, -2.798], [-1.573, -0.908, -2.798], [-3.145, 1.816, -2.798], [-4.718, 4.54, -2.798], [-4.718, -2.724, -2.226], [-6.291, 0.0, -2.226], [-3.145, 0.0, -2.226], [-4.718, 2.724, -2.226], [0.0, 0.0, -2.226], [-1.573, 2.724, -2.226], [-3.145, 5.448, -2.226], [-4.718, -2.724, -0.334], [-6.291, 0.0, -0.334], [-3.145, 0.0, -0.334], [-4.718, 2.724, -0.334], [0.0, 0.0, -0.334], [-1.573, 2.724, -0.334], [-3.145, 5.448, -0.334], [-6.291, -3.632, 0.334], [-1.573, 4.54, 0.334], [-4.718, -0.908, 0.334], [-6.291, 1.816, 0.334], [-1.573, -0.908, 0.334], [-3.145, 1.816, 0.334], [-4.718, 4.54, 0.334], [-6.291, -3.632, 2.3], [-1.573, 4.54, 2.3], [-4.718, -0.908, 2.3], [-6.291, 1.816, 2.3], [-1.573, -0.908, 2.3], [-3.145, 1.816, 2.3], [-4.718, 4.54, 2.3], [-4.718, -2.724, 2.872], [-6.291, 0.0, 2.872], [-3.145, 0.0, 2.872], [-4.718, 2.724, 2.872], [0.0, 0.0, 2.872], [-1.573, 2.724, 2.872], [-3.145, 5.448, 2.872], [-4.712, -2.72, 4.766], [-6.292, 0.001, 4.766], [-3.149, -0.002, 4.771], [-4.725, 2.73, 4.766], [0.003, 0.0, 4.771], [-1.575, 2.729, 4.771], [-3.148, 5.441, 4.766], [-6.285, -3.624, 5.418], [-1.571, 4.549, 5.436], [-4.727, -0.909, 5.436], [-6.286, 1.811, 5.436], [-1.57, -0.916, 5.418], [-3.156, 1.819, 5.418], [-4.719, 4.541, 5.445], [-3.169, 1.813, 7.379], [-6.281, -3.609, 7.38], [-1.557, -0.926, 7.38], [-4.717, 4.54, 7.414], [-6.287, 1.806, 7.404], [-1.564, 4.548, 7.405], [-4.729, -0.905, 7.405], [-3.134, -0.016, 7.908], [-6.28, -5.428, 7.909], [-1.593, 2.723, 7.91], [-3.14, 5.431, 7.997], [-4.704, -2.711, 7.998], [-4.735, 2.73, 7.998], [-6.291, 0.002, 8.023], [-3.076, -0.066, 9.785], [-6.269, -5.352, 9.787], [-1.668, 2.697, 9.787], [-3.12, 5.408, 9.913], [-4.768, 2.721, 9.913], [-4.698, -2.68, 9.914], [-6.292, 0.001, 9.97], [-1.433, -0.902, 10.463], [-6.368, -3.511, 10.468], [-3.214, 1.691, 10.466], [-4.614, -0.868, 10.622], [-1.593, 4.429, 10.625], [-6.38, 1.889, 10.627], [-4.719, 4.54, 10.746], [-6.291, -0.001, 12.547], [-5.412, -4.101, 12.728], [-3.175, 2.808, 12.728], [-2.409, -1.428, 12.731], [-3.918, 0.46, 13.154], [-1.579, 7.272, 13.154], [-0.784, 3.161, 13.15], [-4.715, 4.543, 13.39], [-5.502, 2.251, 14.249], [-4.734, -1.804, 14.244], [-2.337, 5.005, 14.243], [-1.571, 0.908, 14.262], [-6.289, 0.002, 15.032], [-5.512, -4.091, 15.132], [-3.134, 2.72, 15.131], [-2.359, -1.35, 15.133], [-3.939, 0.456, 15.958], [-0.78, 3.186, 15.948], [-4.718, 4.54, 16.032], [-1.568, 7.258, 15.958], [-2.348, 5.001, 16.842], [-5.504, 2.259, 16.851], [-1.572, 0.909, 16.852], [-4.726, -1.807, 16.842], [-2.361, -1.362, 17.732], [-5.5, -4.087, 17.732], [-3.149, 2.727, 17.732], [-6.291, 0.003, 17.702], [-0.787, 3.181, 18.57], [-3.936, 0.456, 18.592], [-1.57, 7.265, 18.592], [-4.719, 4.54, 18.605], [-2.36, 4.992, 19.447], [-5.506, 2.27, 19.487], [-1.571, 0.91, 19.449], [-4.724, -1.811, 19.447], [-5.501, -4.081, 20.334], [-2.361, -1.36, 20.325], [-6.3, 0.006, 20.329], [-3.147, 2.718, 20.334], [-0.788, 3.18, 21.165], [-3.933, 0.472, 21.201], [-1.562, 7.256, 21.203], [-4.736, 4.534, 21.209]]}, "structure_relaxed_in_r2scan": {"lattice_angstrom": [[-1.573, 8.172, 0.0], [-6.291, -5.448, 0.0], [2.352, 1.329, 36.752]], "species": ["Ru", "Ru", "Ru", "Ru", "Al", "Al", "Al", "Al", "Ru", "Ru", "Ru", "Al", "Al", "Al", "Al", "N", "N", "N", "N", "N", "N", "N", "Ga", "Ga", "Ga", "Ga", "Ga", "Ga", "Ga", "N", "N", "N", "N", "N", "N", "N", "Al", "Al", "Al", "Al", "Al", "Al", "Al", "N", "N", "N", "N", "N", "N", "N", "Ga", "Ga", "Ga", "Ga", "Ga", "Ga", "Ga", "N", "N", "N", "N", "N", "N", "N", "Al", "Al", "Al", "Al", "Al", "Al", "Al", "N", "N", "N", "N", "N", "N", "N", "Ga", "Ga", "Ga", "Ga", "Ga", "Ga", "Ga", "N", "N", "N", "N", "N", "N", "N", "Al", "Al", "Al", "Al", "Al", "Al", "Al", "N", "N", "N", "N", "N", "N", "N", "Ga", "Ga", "Ga", "Ga", "Ga", "Ga", "Ga", "N", "N", "N", "N", "N", "N", "N", "Al", "Al", "Al", "Al", "Al", "Al", "Al", "N", "N", "N", "N", "N", "N", "N", "Ga", "Ga", "Ga", "Ga", "Ga", "Ga", "Ga", "Al", "Al", "Al", "Al", "Ru", "Ru", "Ru", "Ru", "Al", "Al", "Al", "Al", "Ru", "Ru", "Ru", "Ru", "Al", "Al", "Al", "Al", "Ru", "Ru", "Ru", "Ru", "Al", "Al", "Al", "Al", "Ru", "Ru", "Ru", "Ru", "Al", "Al", "Al", "Al", "Ru", "Ru", "Ru", "Ru", "Al", "Al", "Al", "Al"], "cartesian_positions_angstrom": [[-0.778, 2.313, -14.674], [-4.73, 3.635, -14.677], [-3.903, -0.439, -14.658], [-1.566, 6.373, -14.604], [-1.562, 0.001, -13.903], [-5.52, 1.392, -13.901], [-2.331, 4.115, -13.908], [-4.707, -2.704, -13.819], [-3.869, 5.773, -12.827], [-6.189, -0.782, -12.824], [-7.212, 3.234, -12.816], [-0.934, 2.467, -12.269], [-4.782, 3.427, -12.27], [-3.7, -0.424, -12.258], [-1.567, 6.371, -11.931], [-3.079, 5.542, -10.619], [-6.403, 0.014, -10.625], [-7.815, 2.613, -10.629], [-3.256, 0.006, -10.492], [-1.524, 2.626, -10.5], [-4.652, 2.819, -10.502], [-4.721, -2.73, -10.339], [-1.625, -0.849, -9.868], [-6.206, 1.833, -9.872], [-1.599, 4.467, -9.872], [-3.144, 1.817, -9.876], [-4.674, 4.658, -9.819], [-6.215, -3.731, -9.822], [-4.843, -0.933, -9.82], [-1.579, -0.897, -7.912], [-6.277, 1.817, -7.915], [-1.577, 4.529, -7.914], [-3.146, 1.816, -7.91], [-4.684, 4.552, -7.863], [-6.298, -3.669, -7.866], [-4.746, -0.887, -7.865], [-4.719, -2.726, -7.339], [-4.703, 2.731, -7.315], [-1.574, 2.708, -7.316], [-3.159, 0.008, -7.316], [-3.133, 5.456, -7.304], [-1.57, 8.157, -7.303], [-6.304, 0.006, -7.305], [-4.718, -2.724, -5.436], [-6.299, 0.002, -5.421], [-3.145, -0.001, -5.426], [-4.718, 2.724, -5.426], [0.003, -0.008, -5.42], [-1.572, 2.724, -5.426], [-3.14, 5.454, -5.42], [-6.287, -3.632, -4.761], [-1.574, 4.538, -4.75], [-4.721, -0.911, -4.761], [-6.288, 1.815, -4.75], [-1.574, -0.906, -4.75], [-3.145, 1.816, -4.755], [-4.72, 4.544, -4.761], [-6.291, -3.632, -2.798], [-1.573, 4.54, -2.798], [-4.718, -0.908, -2.798], [-6.291, 1.816, -2.798], [-1.573, -0.908, -2.798], [-3.145, 1.816, -2.798], [-4.718, 4.54, -2.798], [-4.718, -2.724, -2.226], [-6.291, 0.0, -2.226], [-3.145, 0.0, -2.226], [-4.718, 2.724, -2.226], [0.0, 0.0, -2.226], [-1.573, 2.724, -2.226], [-3.145, 5.448, -2.226], [-4.718, -2.724, -0.334], [-6.291, 0.0, -0.334], [-3.145, 0.0, -0.334], [-4.718, 2.724, -0.334], [0.0, 0.0, -0.334], [-1.573, 2.724, -0.334], [-3.145, 5.448, -0.334], [-6.291, -3.632, 0.334], [-1.573, 4.54, 0.334], [-4.718, -0.908, 0.334], [-6.291, 1.816, 0.334], [-1.573, -0.908, 0.334], [-3.145, 1.816, 0.334], [-4.718, 4.54, 0.334], [-6.291, -3.632, 2.3], [-1.573, 4.54, 2.3], [-4.718, -0.908, 2.3], [-6.291, 1.816, 2.3], [-1.573, -0.908, 2.3], [-3.145, 1.816, 2.3], [-4.718, 4.54, 2.3], [-4.718, -2.724, 2.872], [-6.291, 0.0, 2.872], [-3.145, 0.0, 2.872], [-4.718, 2.724, 2.872], [0.0, 0.0, 2.872], [-1.573, 2.724, 2.872], [-3.145, 5.448, 2.872], [-4.712, -2.722, 4.759], [-6.291, 0.0, 4.758], [-3.147, -0.004, 4.764], [-4.724, 2.729, 4.759], [0.004, 0.002, 4.764], [-1.576, 2.727, 4.764], [-3.147, 5.441, 4.759], [-6.285, -3.622, 5.422], [-1.571, 4.547, 5.436], [-4.725, -0.91, 5.435], [-6.286, 1.811, 5.435], [-1.569, -0.918, 5.421], [-3.157, 1.818, 5.422], [-4.718, 4.54, 5.447], [-3.17, 1.815, 7.375], [-6.281, -3.609, 7.376], [-1.56, -0.928, 7.374], [-4.718, 4.541, 7.409], [-6.288, 1.81, 7.392], [-1.568, 4.545, 7.394], [-4.725, -0.906, 7.392], [-3.134, -0.015, 7.915], [-6.284, -5.43, 7.913], [-1.593, 2.721, 7.918], [-3.14, 5.428, 8.007], [-4.703, -2.708, 8.008], [-4.739, 2.731, 8.008], [-6.291, 0.001, 8.004], [-3.072, -0.058, 9.78], [-6.28, -5.355, 9.778], [-1.662, 2.688, 9.785], [-3.107, 5.396, 9.912], [-4.782, 2.722, 9.912], [-4.691, -2.666, 9.913], [-6.291, 0.004, 9.924], [-1.443, -0.912, 10.475], [-6.352, -3.517, 10.476], [-3.221, 1.702, 10.485], [-4.623, -0.843, 10.628], [-1.563, 4.426, 10.626], [-6.395, 1.872, 10.625], [-4.716, 4.543, 10.757], [-6.29, -0.008, 12.585], [-5.386, -4.103, 12.736], [-3.166, 2.822, 12.74], [-2.43, -1.462, 12.739], [-3.903, 0.474, 13.155], [-1.595, 7.28, 13.162], [-0.772, 3.145, 13.168], [-4.71, 4.522, 13.449], [-5.51, 2.226, 14.277], [-4.731, -1.8, 14.25], [-2.318, 5.002, 14.252], [-1.573, 0.902, 14.304], [-6.285, -0.013, 15.067], [-5.506, -4.1, 15.157], [-3.143, 2.718, 15.16], [-2.354, -1.37, 15.159], [-3.93, 0.447, 15.956], [-0.78, 3.172, 15.943], [-4.722, 4.534, 16.073], [-1.562, 7.25, 15.959], [-2.343, 4.988, 16.844], [-5.5, 2.24, 16.86], [-1.565, 0.896, 16.877], [-4.732, -1.81, 16.845], [-2.359, -1.383, 17.746], [-5.485, -4.094, 17.738], [-3.152, 2.721, 17.746], [-6.29, -0.005, 17.708], [-0.785, 3.172, 18.572], [-3.927, 0.446, 18.597], [-1.563, 7.265, 18.6], [-4.717, 4.531, 18.636], [-2.354, 4.988, 19.449], [-5.496, 2.257, 19.495], [-1.571, 0.903, 19.472], [-4.715, -1.823, 19.451], [-5.502, -4.094, 20.335], [-2.351, -1.367, 20.331], [-6.292, -0.017, 20.327], [-3.136, 2.719, 20.341], [-0.781, 3.162, 21.164], [-3.933, 0.465, 21.212], [-1.551, 7.248, 21.217], [-4.734, 4.518, 21.229]]}}, {"contact_face": "(111)", "contact_strains_percent": [-1.3, -1.3], "area_angstrom2": 60.0, "formula": "Al60Ga35N63Ru28", "electron_barrier_eV": 1.94, "hole_barrier_eV": 2.25, "interface_energy_J_per_m2": 2.88, "rough_electron_barrier_at_the_opposite_face_eV": 1.08, "k_mesh": [4, 4, 1], "largest_force_eV_per_angstrom": 0.091, "relaxation_settled": true, "thickest_mixed_layer_angstrom": 0.0, "contact_atoms": 60, "contact_atoms_over_3.6_angstrom_from_the_semiconductors": 41, "structure_from_the_learned_potential": {"lattice_angstrom": [[-1.573, 8.172, 0.0], [-6.291, -5.448, 0.0], [2.37, 4.077, 36.904]], "species": ["Ru", "Ru", "Ru", "Ru", "Al", "Al", "Al", "Al", "Ru", "Ru", "Ru", "Al", "Al", "Al", "Al", "N", "N", "N", "N", "N", "N", "N", "Ga", "Ga", "Ga", "Ga", "Ga", "Ga", "Ga", "N", "N", "N", "N", "N", "N", "N", "Al", "Al", "Al", "Al", "Al", "Al", "Al", "N", "N", "N", "N", "N", "N", "N", "Ga", "Ga", "Ga", "Ga", "Ga", "Ga", "Ga", "N", "N", "N", "N", "N", "N", "N", "Al", "Al", "Al", "Al", "Al", "Al", "Al", "N", "N", "N", "N", "N", "N", "N", "Ga", "Ga", "Ga", "Ga", "Ga", "Ga", "Ga", "N", "N", "N", "N", "N", "N", "N", "Al", "Al", "Al", "Al", "Al", "Al", "Al", "N", "N", "N", "N", "N", "N", "N", "Ga", "Ga", "Ga", "Ga", "Ga", "Ga", "Ga", "N", "N", "N", "N", "N", "N", "N", "Al", "Al", "Al", "Al", "Al", "Al", "Al", "N", "N", "N", "N", "N", "N", "N", "Ga", "Ga", "Ga", "Ga", "Ga", "Ga", "Ga", "Ru", "Al", "Al", "Al", "Al", "Ru", "Ru", "Ru", "Ru", "Al", "Al", "Al", "Al", "Ru", "Ru", "Ru", "Ru", "Al", "Al", "Al", "Al", "Ru", "Ru", "Ru", "Ru", "Al", "Al", "Al", "Al", "Ru", "Ru", "Ru", "Ru", "Al", "Al", "Al", "Al", "Ru", "Ru", "Ru", "Ru", "Al", "Al", "Al", "Al"], "cartesian_positions_angstrom": [[-4.726, 2.725, -14.647], [-1.62, 5.471, -14.53], [-3.901, -1.337, -14.529], [-0.792, 1.317, -14.526], [-3.948, 4.958, -13.825], [-3.182, 0.935, -13.821], [-7.049, 2.284, -13.821], [-6.3, -1.815, -13.779], [-2.311, 3.143, -12.796], [-5.575, 0.426, -12.796], [-4.716, -3.56, -12.793], [-4.724, 2.721, -12.237], [-1.714, 5.521, -12.075], [-3.812, -1.274, -12.073], [-0.782, 1.218, -12.071], [-1.55, 2.604, -10.641], [-4.629, -2.644, -10.64], [-6.403, 0.038, -10.642], [-3.206, -0.153, -10.58], [-0.104, 0.127, -10.582], [-2.985, 5.472, -10.581], [-4.719, 2.725, -10.393], [-4.631, 4.6, -9.922], [-6.389, 1.862, -9.923], [-3.139, 1.709, -9.922], [-1.574, -0.908, -9.836], [-1.563, 4.396, -9.787], [-6.17, -3.554, -9.784], [-4.847, -0.844, -9.783], [-3.129, 1.789, -7.946], [-4.703, 4.567, -7.945], [-6.321, 1.815, -7.946], [-1.573, -0.908, -7.894], [-1.567, 4.506, -7.882], [-6.264, -3.611, -7.879], [-4.75, -0.896, -7.878], [-4.718, 2.724, -7.382], [-3.147, 5.447, -7.309], [-1.572, 8.17, -7.308], [-3.145, 0.001, -7.308], [-6.311, 0.02, -7.289], [-1.58, 2.697, -7.29], [-4.691, -2.717, -7.288], [-4.713, -2.722, -5.423], [-6.296, 0.006, -5.424], [-3.15, -0.002, -5.434], [-4.719, 2.724, -5.478], [-0.002, 0.004, -5.435], [-1.576, 2.719, -5.424], [-3.143, 5.447, -5.435], [-6.29, -3.632, -4.747], [-1.575, 4.539, -4.747], [-4.72, -0.905, -4.747], [-6.287, 1.826, -4.756], [-1.574, -0.907, -4.752], [-3.157, 1.817, -4.756], [-4.713, 4.532, -4.756], [-6.291, -3.632, -2.798], [-1.573, 4.54, -2.798], [-4.718, -0.908, -2.798], [-6.291, 1.816, -2.798], [-1.573, -0.908, -2.798], [-3.145, 1.816, -2.798], [-4.718, 4.54, -2.798], [-4.718, -2.724, -2.226], [-6.291, 0.0, -2.226], [-3.145, 0.0, -2.226], [-4.718, 2.724, -2.226], [0.0, 0.0, -2.226], [-1.573, 2.724, -2.226], [-3.145, 5.448, -2.226], [-4.718, -2.724, -0.334], [-6.291, 0.0, -0.334], [-3.145, 0.0, -0.334], [-4.718, 2.724, -0.334], [0.0, 0.0, -0.334], [-1.573, 2.724, -0.334], [-3.145, 5.448, -0.334], [-6.291, -3.632, 0.334], [-1.573, 4.54, 0.334], [-4.718, -0.908, 0.334], [-6.291, 1.816, 0.334], [-1.573, -0.908, 0.334], [-3.145, 1.816, 0.334], [-4.718, 4.54, 0.334], [-6.291, -3.632, 2.3], [-1.573, 4.54, 2.3], [-4.718, -0.908, 2.3], [-6.291, 1.816, 2.3], [-1.573, -0.908, 2.3], [-3.145, 1.816, 2.3], [-4.718, 4.54, 2.3], [-4.718, -2.724, 2.872], [-6.291, 0.0, 2.872], [-3.145, 0.0, 2.872], [-4.718, 2.724, 2.872], [0.0, 0.0, 2.872], [-1.573, 2.724, 2.872], [-3.145, 5.448, 2.872], [-4.72, -2.726, 4.77], [-6.292, 0.004, 4.767], [-3.149, 0.002, 4.77], [-4.722, 2.724, 4.767], [0.001, -0.001, 4.767], [-1.574, 2.725, 4.782], [-3.144, 5.45, 4.77], [-6.287, -3.639, 5.428], [-1.569, 4.549, 5.428], [-4.724, -0.908, 5.418], [-6.292, 1.817, 5.432], [-1.572, -0.902, 5.419], [-3.155, 1.817, 5.428], [-4.715, 4.537, 5.419], [-6.29, 1.816, 7.399], [-1.573, -0.895, 7.384], [-4.729, -0.915, 7.384], [-4.706, 4.535, 7.384], [-3.162, 1.815, 7.412], [-1.565, 4.555, 7.413], [-6.281, -3.646, 7.412], [-1.572, 2.724, 7.911], [-4.694, -2.726, 7.94], [-3.16, -0.02, 7.94], [-3.155, 5.472, 7.941], [-4.744, 2.733, 7.985], [-6.27, 0.019, 7.986], [-7.858, 2.697, 7.986], [-1.575, 2.724, 9.796], [-4.645, -2.75, 9.839], [-3.208, -0.049, 9.837], [-3.16, 5.528, 9.84], [-4.766, 2.74, 9.902], [-6.256, 0.031, 9.904], [-7.856, 2.678, 9.904], [-6.21, -3.641, 10.391], [-3.197, 1.752, 10.39], [-1.606, 4.616, 10.392], [-4.634, 4.54, 10.604], [-4.761, -0.982, 10.606], [-1.62, -0.832, 10.61], [-6.292, 1.816, 10.849], [-1.574, 2.721, 12.005], [-7.026, -0.443, 12.851], [-6.301, -4.594, 12.852], [-3.969, 2.292, 12.854], [-3.144, -1.829, 12.88], [-6.289, 1.812, 13.466], [-2.354, 0.408, 13.488], [-5.475, -2.259, 13.491], [-3.172, 4.545, 13.494], [-4.709, -0.011, 14.474], [-5.502, 4.086, 14.476], [-2.364, 6.797, 14.472], [-1.571, 2.714, 14.57], [-6.279, -4.557, 15.328], [-7.072, -0.452, 15.329], [-3.939, 2.258, 15.332], [-3.143, -1.824, 15.348], [-2.357, 0.444, 16.185], [-5.5, -2.278, 16.177], [-3.145, 4.534, 16.186], [-6.288, 1.807, 16.21], [-5.504, 4.079, 17.075], [-2.356, 6.8, 17.07], [-4.713, -0.008, 17.075], [-1.569, 2.716, 17.084], [-3.139, -1.824, 17.945], [-6.29, -4.553, 17.942], [-3.93, 2.263, 17.95], [-7.075, -0.458, 17.942], [-6.281, 1.81, 18.82], [-3.143, 4.526, 18.815], [-5.501, -2.278, 18.794], [-2.36, 0.45, 18.814], [-5.503, 4.079, 19.689], [-2.357, 6.802, 19.657], [-4.713, -0.011, 19.689], [-1.569, 2.719, 19.693], [-7.065, -0.461, 20.544], [-3.929, 2.261, 20.579], [-6.29, -4.54, 20.544], [-3.146, -1.83, 20.545], [-6.278, 1.81, 21.418], [-3.146, 4.523, 21.415], [-5.501, -2.277, 21.396], [-2.362, 0.453, 21.416]]}, "structure_relaxed_in_r2scan": {"lattice_angstrom": [[-1.573, 8.172, 0.0], [-6.291, -5.448, 0.0], [2.427, 4.072, 36.931]], "species": ["Ru", "Ru", "Ru", "Ru", "Al", "Al", "Al", "Al", "Ru", "Ru", "Ru", "Al", "Al", "Al", "Al", "N", "N", "N", "N", "N", "N", "N", "Ga", "Ga", "Ga", "Ga", "Ga", "Ga", "Ga", "N", "N", "N", "N", "N", "N", "N", "Al", "Al", "Al", "Al", "Al", "Al", "Al", "N", "N", "N", "N", "N", "N", "N", "Ga", "Ga", "Ga", "Ga", "Ga", "Ga", "Ga", "N", "N", "N", "N", "N", "N", "N", "Al", "Al", "Al", "Al", "Al", "Al", "Al", "N", "N", "N", "N", "N", "N", "N", "Ga", "Ga", "Ga", "Ga", "Ga", "Ga", "Ga", "N", "N", "N", "N", "N", "N", "N", "Al", "Al", "Al", "Al", "Al", "Al", "Al", "N", "N", "N", "N", "N", "N", "N", "Ga", "Ga", "Ga", "Ga", "Ga", "Ga", "Ga", "N", "N", "N", "N", "N", "N", "N", "Al", "Al", "Al", "Al", "Al", "Al", "Al", "N", "N", "N", "N", "N", "N", "N", "Ga", "Ga", "Ga", "Ga", "Ga", "Ga", "Ga", "Ru", "Al", "Al", "Al", "Al", "Ru", "Ru", "Ru", "Ru", "Al", "Al", "Al", "Al", "Ru", "Ru", "Ru", "Ru", "Al", "Al", "Al", "Al", "Ru", "Ru", "Ru", "Ru", "Al", "Al", "Al", "Al", "Ru", "Ru", "Ru", "Ru", "Al", "Al", "Al", "Al", "Ru", "Ru", "Ru", "Ru", "Al", "Al", "Al", "Al"], "cartesian_positions_angstrom": [[-4.772, 2.722, -14.686], [-1.648, 5.486, -14.594], [-3.93, -1.34, -14.57], [-0.845, 1.299, -14.561], [-3.973, 4.946, -13.85], [-3.246, 0.935, -13.821], [-7.078, 2.294, -13.819], [-6.334, -1.825, -13.864], [-2.33, 3.136, -12.844], [-5.654, 0.405, -12.822], [-4.736, -3.537, -12.825], [-4.749, 2.704, -12.271], [-1.796, 5.511, -12.124], [-3.833, -1.228, -12.094], [-0.781, 1.235, -12.074], [-1.548, 2.609, -10.602], [-4.634, -2.646, -10.601], [-6.373, 0.03, -10.581], [-3.193, -0.164, -10.546], [-0.112, 0.135, -10.549], [-2.974, 5.486, -10.552], [-4.721, 2.724, -10.408], [-4.625, 4.601, -9.941], [-6.39, 1.86, -9.932], [-3.141, 1.708, -9.934], [-1.568, -0.904, -9.818], [-1.542, 4.408, -9.799], [-6.174, -3.549, -9.777], [-4.831, -0.854, -9.768], [-3.132, 1.789, -7.934], [-4.698, 4.564, -7.937], [-6.318, 1.82, -7.931], [-1.569, -0.908, -7.865], [-1.565, 4.508, -7.872], [-6.262, -3.611, -7.859], [-4.741, -0.898, -7.852], [-4.716, 2.725, -7.386], [-3.141, 5.445, -7.313], [-1.568, 8.173, -7.307], [-3.142, 0.002, -7.305], [-6.308, 0.02, -7.296], [-1.579, 2.699, -7.297], [-4.685, -2.719, -7.29], [-4.708, -2.724, -5.412], [-6.295, 0.006, -5.415], [-3.146, -0.001, -5.42], [-4.716, 2.724, -5.467], [0.002, 0.004, -5.421], [-1.574, 2.717, -5.417], [-3.14, 5.445, -5.424], [-6.287, -3.632, -4.751], [-1.573, 4.537, -4.751], [-4.718, -0.905, -4.751], [-6.284, 1.825, -4.759], [-1.571, -0.909, -4.755], [-3.154, 1.817, -4.758], [-4.71, 4.531, -4.758], [-6.291, -3.632, -2.798], [-1.573, 4.54, -2.798], [-4.718, -0.908, -2.798], [-6.291, 1.816, -2.798], [-1.573, -0.908, -2.798], [-3.145, 1.816, -2.798], [-4.718, 4.54, -2.798], [-4.718, -2.724, -2.226], [-6.291, 0.0, -2.226], [-3.145, 0.0, -2.226], [-4.718, 2.724, -2.226], [0.0, 0.0, -2.226], [-1.573, 2.724, -2.226], [-3.145, 5.448, -2.226], [-4.718, -2.724, -0.334], [-6.291, 0.0, -0.334], [-3.145, 0.0, -0.334], [-4.718, 2.724, -0.334], [0.0, 0.0, -0.334], [-1.573, 2.724, -0.334], [-3.145, 5.448, -0.334], [-6.291, -3.632, 0.334], [-1.573, 4.54, 0.334], [-4.718, -0.908, 0.334], [-6.291, 1.816, 0.334], [-1.573, -0.908, 0.334], [-3.145, 1.816, 0.334], [-4.718, 4.54, 0.334], [-6.291, -3.632, 2.3], [-1.573, 4.54, 2.3], [-4.718, -0.908, 2.3], [-6.291, 1.816, 2.3], [-1.573, -0.908, 2.3], [-3.145, 1.816, 2.3], [-4.718, 4.54, 2.3], [-4.718, -2.724, 2.872], [-6.291, 0.0, 2.872], [-3.145, 0.0, 2.872], [-4.718, 2.724, 2.872], [0.0, 0.0, 2.872], [-1.573, 2.724, 2.872], [-3.145, 5.448, 2.872], [-4.722, -2.725, 4.763], [-6.297, 0.005, 4.76], [-3.154, 0.004, 4.762], [-4.726, 2.725, 4.761], [-0.004, 0.001, 4.76], [-1.578, 2.727, 4.775], [-3.148, 5.454, 4.763], [-6.292, -3.637, 5.432], [-1.575, 4.551, 5.434], [-4.729, -0.907, 5.422], [-6.298, 1.818, 5.434], [-1.578, -0.898, 5.425], [-3.16, 1.818, 5.433], [-4.718, 4.54, 5.423], [-6.305, 1.821, 7.389], [-1.588, -0.887, 7.379], [-4.738, -0.911, 7.376], [-4.716, 4.544, 7.38], [-3.173, 1.819, 7.401], [-1.578, 4.561, 7.404], [-6.294, -3.641, 7.399], [-1.584, 2.729, 7.922], [-4.71, -2.721, 7.947], [-3.175, -0.014, 7.961], [-3.164, 5.484, 7.956], [-4.756, 2.738, 7.986], [-6.279, 0.02, 7.997], [-7.874, 2.704, 8.002], [-1.584, 2.731, 9.794], [-4.666, -2.75, 9.831], [-3.235, -0.037, 9.846], [-3.167, 5.551, 9.847], [-4.782, 2.751, 9.885], [-6.259, 0.033, 9.896], [-7.879, 2.685, 9.903], [-6.235, -3.634, 10.422], [-3.211, 1.772, 10.405], [-1.61, 4.625, 10.409], [-4.648, 4.551, 10.58], [-4.775, -0.993, 10.658], [-1.648, -0.8, 10.669], [-6.308, 1.821, 10.836], [-1.617, 2.759, 12.038], [-6.968, -0.442, 12.85], [-6.302, -4.584, 12.865], [-3.952, 2.267, 12.882], [-3.082, -1.862, 12.887], [-6.27, 1.816, 13.488], [-2.331, 0.395, 13.485], [-5.44, -2.261, 13.454], [-3.105, 4.494, 13.533], [-4.683, -0.031, 14.488], [-5.46, 4.088, 14.498], [-2.354, 6.785, 14.47], [-1.524, 2.679, 14.599], [-6.234, -4.578, 15.34], [-7.056, -0.453, 15.332], [-3.922, 2.237, 15.358], [-3.116, -1.831, 15.352], [-2.325, 0.44, 16.191], [-5.48, -2.284, 16.134], [-3.124, 4.514, 16.198], [-6.256, 1.791, 16.239], [-5.491, 4.083, 17.089], [-2.335, 6.79, 17.062], [-4.686, -0.034, 17.078], [-1.532, 2.712, 17.113], [-3.101, -1.834, 17.967], [-6.273, -4.584, 17.938], [-3.916, 2.247, 17.941], [-7.06, -0.448, 17.946], [-6.262, 1.798, 18.851], [-3.125, 4.5, 18.816], [-5.493, -2.296, 18.75], [-2.343, 0.442, 18.823], [-5.486, 4.078, 19.698], [-2.35, 6.779, 19.66], [-4.691, -0.039, 19.694], [-1.546, 2.712, 19.721], [-7.037, -0.465, 20.56], [-3.917, 2.244, 20.548], [-6.273, -4.56, 20.539], [-3.129, -1.84, 20.565], [-6.265, 1.806, 21.453], [-3.117, 4.509, 21.426], [-5.488, -2.295, 21.344], [-2.345, 0.443, 21.434]]}}], "run_times": ["structure search with the learned potential PET-MAD, 2 runs (185 to 186 atoms): 1,147 to 1,163 s each on 16 vCPUs (AMD EPYC).", "r²SCAN relaxation in our DFT code, 2 runs (185 to 186 atoms): 243 to 276 s each on 16 vCPUs (AMD EPYC).", "r²SCAN single point in our DFT code (185 atoms): 972 s on 16 vCPUs (AMD EPYC).", "r²SCAN single point in our DFT code (186 atoms): 148 s on 16 vCPUs (AMD EPYC)."]}